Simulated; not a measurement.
{"formula": "Rb4NaCe3S8", "space_group": "R-3m", "property": "magnetic ground state among collinear orders", "method": {"name": "r²SCAN+rVV10", "program": "dft", "known_error": "On compounds of Ce, Yb and the actinides in our tests, it told rightly whether a magnet has a net moment or is an antiferromagnet in 29 of 41, and gave moments to 30 of 43 that have no magnetic order. Its competing phases and elements may have used any of our builds. Put on one zero, their energies agreed within 0.13 meV per atom in nine of ten, but about one magnetic run in fifty ended in another state."}, "notes": ["The moments are spins alone, and a site's is that within a sphere whose radius is about 0.4 of its atom's shortest bond.", "The polarisation is averaged over about 0.1 eV.", "r²SCAN leaves the 4f electron of trivalent Ce at the Fermi level, which can make an insulator a metal. A partly filled 4f shell has several states in r²SCAN, and a calculation can end in one that is up to 0.1 eV per atom above the lowest.", "r²SCAN+rVV10 can give a metal moments that are too large, or that the real one lacks, and can choose the wrong order.", "The moment on Ce is the spin alone, without the orbital moment, which opposes the spin and is usually larger."], "caution": "Some of these results are doubtful; see the notes after them.", "values": {"magnetic_order": "ferromagnetic", "kind_of_order_is_decided_in_this_method": false, "net_moment_μB_per_formula_unit": 1.0, "magnetisation_T": 0.026, "site_moments_μB": {"Ce": 0.4}, "spin_polarisation_at_fermi_level_percent": 100, "whole_band_gap_of_the_insulating_spin_eV": 1.81, "list_of_orders": [{"order": "spins opposed in none of the Ce–Ce pairs at 4.17 Å and all at 7.92 Å", "energy_meV_per_magnetic_atom": -0.5}, {"order": "parallel spins", "energy_meV_per_magnetic_atom": 0}, {"order": "spins opposed in 2/3 of the Ce–Ce pairs at 4.17 Å and 1/3 at 7.92 Å", "energy_meV_per_magnetic_atom": 1.7}, {"order": "spins opposed in 2/3 of the Ce–Ce pairs at 4.17 Å and 2/3 at 7.92 Å", "energy_meV_per_magnetic_atom": 1.8}]}, "structure": {"cell": {"a": 8.333, "c": 22.636}, "sites": [["Rb", "3a", 0, 0, 0], ["Rb", "9e", 0.5, 0, 0], ["Na", "3b", 0, 0, 0.5], ["Ce", "9d", 0.5, 0, 0.5], ["S", "6c", 0, 0, 0.2327], ["S", "18h", 0.1579, 0.8421, 0.1023]], "relaxed_in": "r²SCAN+rVV10", "starting_structure": "a calculated one from the Alexandria database"}, "ground_state": {"method": "r²SCAN+rVV10", "program": "dft", "energy_above_hull_meV_per_atom": 14}, "notes_on_the_results": {"notes": ["By their coarse meshes of k-points, the list's energies can be several meV off.", "The magnetic order is undecided, since the lowest states are too close to rank with confidence. One of them has opposed spins and no net moment, and the values are for another.", "This is the lowest state found from five collinear starts. The list's distances and energies, per Ce, are from rougher runs with fewer k-points, on the structure relaxed from parallel spins. With the full k-points, and relaxed only where that promised a gain, the best other state lies within 0.1 meV per Ce of it. The list leaves out the state without moments, which lies at +89.", "The ground state's Fermi level lies less than 0.1 eV above a gap of about 1.0 eV, with 1 electron between them for every 16 atoms, and less than 0.1 eV below a gap of about 0.4 eV, with 2 holes between them for every 16 atoms. It is a half-metal, with its gap in the minority spin."]}}